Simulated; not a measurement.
{"formula": "La4PdTe3", "space_group": "Cmmm", "property": "optical response and colour of a metal", "method": {"name": "r²SCAN+rVV10", "program": "dft", "known_error": "In our tests on 21 metals, its reflectance near 633 nm missed the measured one by 4 percentage points in the median, but by 19 to 28 in copper, TiN and AuAl₂, and in an earlier test by 38 in VN."}, "notes": ["The spectrum is that of independent particles, without local fields or spin–orbit coupling. The free electrons' damping isn't calculated, but taken as 0.1 eV. The transitions between bands are smeared by 0.1 eV, and their lifetimes, which would smooth peaks and dips, are left out.", "A reflectance is a flat surface's at normal incidence, and the colour is that of its mirror reflection in daylight. They and ε are means over polarisations. The film is free-standing and has that mean ε, and the sunlight is AM1.5G. The sphere is far smaller than the wavelength, and a value for a range is a mean over photon energy. The dip is the lowest clear local minimum from 390 to 750 nm, and its place is only rough.", "r²SCAN+rVV10 misplaces the f levels of La, so the transitions from or to them are unreliable.", "The lowest plasmon is taken as the first energy at which ε₁ rises through zero with an ε₂ under 2, or under 5 if that zero is sharp. The strongest peak of energy loss can lie far higher. Over 8 eV ε₁ often grazes zero, so the plasmon can be many eV wide, and another zero could have counted. Its energy hasn't been tested against measurement."], "values": {"unscreened_plasma_energy_of_free_electrons_eV": 2.39, "least_unscreened_plasma_energy_over_polarisations_eV": 1.79, "polarisation_of_plasmon_and_onset": "along a", "lowest_plasmon_eV": 11.07, "interband_onset_eV": null, "reflectance_percent": {"450 nm": 25, "550 nm": 27, "633 nm": 20, "650 nm": 19}, "permittivity_at_633_nm": {"ε1": 3.7, "ε2": 3.8}, "dip_in_reflectance": {"wavelength_nm": 650, "reflectance_percent": 19}, "interband_ε2": {"0.5 eV": 37, "0.75 eV": 23, "1 eV": 13, "1.25 eV": 10, "1.5 eV": 9.1, "2 eV": 4.0, "3 eV": 5.8, "5 eV": 8.9}, "colour_CIELAB": {"L*": 57, "a*": -4, "b*": 0, "C*": 4}, "sunlight_absorbed_by_an_opaque_piece_percent": 60, "daylight_through_a_10_nm_film_percent": 58, "width_of_hyperbolic_range_eV": 0.0, "absorption_of_a_small_sphere_in_water_um2_per_um3": {"400 to 700 nm": 13, "700 to 1350 nm": 15}, "mean_interband_ε2_from_800_to_2500_nm": 17}, "structure": {"cell": {"a": 9.171, "b": 12.908, "c": 4.396}, "sites": [["La", "4g", 0.2781, 0, 0], ["La", "4j", 0, 0.2528, 0.5], ["Pd", "2c", 0.5, 0, 0.5], ["Te", "2d", 0, 0, 0.5], ["Te", "4e", 0.25, 0.25, 0]], "relaxed_in": "r²SCAN+rVV10", "starting_structure": "a guess, made by putting other elements into a known structure and scaling its cell"}, "ground_state": {"method": "r²SCAN+rVV10", "program": "dft", "energy_above_hull_meV_per_atom": 50, "magnetic_order": "none"}, "notes_on_the_results": {"notes": ["The free electrons' plasma energy is 2.39 eV (2.8 along a, 1.8 along b and 2.4 along c). The plasmon is given for light polarised along a, where the crystal conducts best. That polarisation's ε₁ first rises through zero at 1.76 eV, but with an ε₂ of 4.4 that is too damped to count as a plasmon. With such a loss a zero counts only if its width is under a fifth of its energy, and this one's width is 0.74 eV. The lowest zero that is sharp, or has little loss, is the plasmon at 11.07 eV.", "Up to 8 eV, the mean ε₂ of the transitions between bands has a local peak of 9.7 at 4.5 eV. For light polarised along a, the ε₂ of the transitions between bands is already over 1 at 0.3 eV, the lowest energy that is looked at, so no onset is given. A clear window, in which it stays under 1 just above the plasmon, is looked for only where the plasmon lies under 5 eV.", "At 633 nm, depending on the polarisation, it reflects 18% along a, 20% along b and 22% along c, a contrast of 4 points.", "Between 0.5 and 5 eV, a small sphere of it in water absorbs with its most prominent peak at 1.75 eV, where its cross-section for each volume is 23 μm² per μm³ and ε is −1.4 + 6.3i for the polarisation that absorbs most. By 5 eV that cross-section has risen further, to 46. The sphere's plasmon needs ε₁ near −3.5 and a small ε₂.", "From 0.37 eV to 1.44 eV, ε₁ is negative for one polarisation and positive for another, and that is the widest of several such stretches. But to count as hyperbolic it has to be larger in size than ε₂ in both, and no such range is 0.05 eV wide. Within that stretch it comes nearest at 0.84 eV, where ε is −16 + 13i along a, 7.3 + 19i along b and −22 + 25i along c."]}, "run_times": {"this_property": ["r²SCAN+rVV10 single point with independent-particle optics (8 atoms, 240 k-points, 120-point k-mesh for the optics, 179 bands, k·p interpolation between the k-points): 3.0 min on 4 vCPUs (Intel Xeon)."]}}